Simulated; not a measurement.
{"formula": "CdSiO3", "space_group": "P2_1/c", "property": "relaxed structure and formation energy", "method": {"name": "r²SCAN", "program": "dft", "known_error": "On oxides and halides in our tests, it missed measured formation enthalpies by 0.07 eV per atom and volumes by 1% on average. Its competing phases and elements may have used any of our builds. Put on one zero, their energies agreed within 0.13 meV per atom in nine of ten, but about one magnetic run in fifty ended in another state."}, "notes": ["A learned potential took the relaxation's first steps, and DFT finished it. No distortion of lower symmetry was looked for, except any that an order of spins or orbitals brings, so the crystal may be unstable against one.", "The hull is built from a list of measured and predicted phases of these elements, in the same method. Most of those were relaxed by a learned potential and then loosely by DFT, which in a few left the potential's cell as it was.", "A label such as Cd1 counts that element's sites, in the structure's order.", "The formation energy is relative to hcp Cd, diamond Si and O₂ molecules.", "The gap in r²SCAN is typically 20 to 30% too narrow, by our tests."], "values": {"formation_energy_eV_per_atom": -2.365, "energy_above_hull_meV_per_atom": 0, "cohesive_energy_eV_per_atom": 5.22, "band_gap_eV": 3.32, "gap_is_direct": false, "least_direct_gap_eV": 3.37, "density_g_per_cm3": 4.92, "volume_Å3_per_atom": 12.72, "magnetic_order": "none", "dimensions_of_bonding": 3, "is_polar": false, "nearest_neighbours_Å": {"Si–O": 1.6, "Cd–O": 2.18}, "neighbours": {"Cd1, Cd2 and Cd3": "6 O at 2.18 to 2.50 Å [CdO₆ octahedron, uneven bonds, angles 64 to 109°; more O from 2.91 Å]", "Si1, Si2 and Si3": "4 O at 1.60 to 1.66 Å [SiO₄ tetrahedron, angles 102 to 122°]", "O1, O2, O6 and O7": "1 Si at 1.61 to 1.63 Å and 3 Cd at 2.25 to 2.50 Å", "O3 and O4": "1 Si at 1.60 Å and 2 Cd at 2.18 to 2.31 Å", "O5": "2 Si at 1.62 Å (148° apart)", "O8 and O9": "2 Si at 1.64 to 1.66 Å (140 to 141° apart) and 1 Cd at 2.39 to 2.40 Å"}, "shortest_distances_of_other_pairs_Å": {"Cd–Si": 3.05, "Si–Si": 3.11, "Cd–Cd": 3.44}, "lowest_mixture_of_other_formulas": [{"formula": "Cd2SiO4", "space_group": "Fddd", "share_of_atoms": 0.7, "formation_energy_eV_per_atom": -2.073, "structure_is_from": "the Materials Project"}, {"formula": "SiO2", "space_group": "P3_221", "share_of_atoms": 0.3, "formation_energy_eV_per_atom": -3.021, "structure_is_from": "the Materials Project"}], "energy_above_that_mixture_meV_per_atom": -8}, "measured": ["Measured at an unlisted temperature: a = 6.946 Å, b = 7.256 Å, c = 15.070 Å and β = 94.79° (Weil, Acta Crystallographica E, 2005; COD 2206022). The relaxed volume is 0.8% larger. In the measured cell, the relaxed fractional coordinates put every atom within 0.02 Å of its measured place.", "Measured: band gap 5.1 eV (powder, 10 K, synchrotron UV-VUV luminescence excitation edge).", "Measured: density 4.928 g/cm³.", "Measured: density 5.1 g/cm³ (monoclinic, 298 K).", "Measured: density 5100 kg/m³.", "Measured: formation enthalpy -1189 kJ/mol (monoclinic, 298 K).", "Measured: formation enthalpy -1189 kJ/mol, or -2.465 eV/atom (monoclinic, 298 K).", "Measured: volume 12.62 Å³/atom (293 K, diffraction)."], "structure": {"cell": {"a": 6.977, "b": 7.279, "c": 15.084, "beta": 94.83}, "sites": [["Cd", "4e", 0.0121, 0.1241, 0.2485], ["Cd", "4e", 0.2506, 0.6282, 0.5996], ["Cd", "4e", 0.2538, 0.1203, 0.6017], ["Si", "4e", 0.2385, 0.1615, 0.91], ["Si", "4e", 0.2393, 0.5891, 0.9103], ["Si", "4e", 0.4536, 0.6238, 0.3014], ["O", "4e", 0.0425, 0.1239, 0.8463], ["O", "4e", 0.0419, 0.6291, 0.8486], ["O", "4e", 0.2261, 0.1198, 0.0132], ["O", "4e", 0.2309, 0.6289, 0.0145], ["O", "4e", 0.2984, 0.1243, 0.4003], ["O", "4e", 0.3049, 0.6242, 0.2136], ["O", "4e", 0.3173, 0.1254, 0.2044], ["O", "4e", 0.415, 0.6979, 0.8664], ["O", "4e", 0.4155, 0.0548, 0.8657]], "relaxed_in": "r²SCAN", "before_relaxation": {"source": "a measured one from the Crystallography Open Database", "space_group": "P2_1/c", "cell": {"a": 6.946, "b": 7.256, "c": 15.07, "beta": 94.79}, "sites": [["Cd", "4e", 0.0123, 0.1239, 0.2485], ["Cd", "4e", 0.2496, 0.6279, 0.5987], ["Cd", "4e", 0.2537, 0.1199, 0.6015], ["Si", "4e", 0.2385, 0.1612, 0.9101], ["Si", "4e", 0.2394, 0.5902, 0.9106], ["Si", "4e", 0.4539, 0.6233, 0.3014], ["O", "4e", 0.0431, 0.1232, 0.8463], ["O", "4e", 0.0428, 0.6305, 0.8491], ["O", "4e", 0.2259, 0.1201, 0.0132], ["O", "4e", 0.2314, 0.6289, 0.0148], ["O", "4e", 0.2977, 0.1239, 0.4004], ["O", "4e", 0.3046, 0.6241, 0.2141], ["O", "4e", 0.3173, 0.1255, 0.2045], ["O", "4e", 0.4158, 0.6982, 0.8667], ["O", "4e", 0.4167, 0.0551, 0.8659]]}}, "notes_on_the_results": {"notes": ["Through its 6 O, Cd1 shares edges with 6 Cd, and corners with 6 Si. Through their 6 O, Cd2 and Cd3 each share edges with 4 Cd and 1 Si, and corners with 5 Si. Through their 4 O, Si1 and Si2 each share corners with 6 Cd and 2 Si (Si–O–Si 140 to 148°). Through its 4 O, Si3 shares edges with 2 Cd, and corners with 4 Cd and 2 Si (Si–O–Si 140 to 141°).", "Another structure of this formula, one built by analogy in space group C2/c, lies 21 meV per atom above the crystal.", "The relaxed crystal is itself among the listed phases, one from the Materials Project, and the Materials Project or the COD lists a sample in its space group.", "No moments survive from a start with parallel spins.", "The band gap is indirect, from a point near k = (0.46, 0, 0.33) to Γ. The least direct gap lies at Γ. Here k is in the reciprocal axes of the conventional cell."]}, "run_times": {"relaxation_and_ground_state": ["The learned potential PET-MAD, first guess at the structure, which DFT may not use (60 atoms): 13 s on 4 vCPUs (Intel Xeon).", "r²SCAN single point, 2 runs (60 atoms): 86 s (18 k-points, spin-polarised) and 86 s (60 k-points) on 4 vCPUs (Intel Xeon).", "r²SCAN relaxation (60 atoms, 18 k-points, 5 steps): 58 s on 4 vCPUs (AMD EPYC).", "r²SCAN single point with band energies, 2 runs (60 atoms, 18 k-points): 24 s (bands at 11 k-points) and 75 s (bands at 60 k-points) on 16 vCPUs (AMD EPYC).", "r²SCAN single point with band energies (60 atoms, 18 k-points, bands at 11 k-points): 53 s on 4 vCPUs (AMD EPYC).", "Together these used 46 vCPU-minutes."]}}